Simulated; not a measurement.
{"series": "Core levels after a step on several surfaces: HfI₄ binds at X–H and loses I as HI", "what_changes": "the surface", "about": "These values are gathered from the members' own records, and the series may have further members that aren't given here. A pair of members is compared in the methods that have both. The methods disagree on it if two put it in opposite orders, each by more than any stated margin, and it's otherwise too close to tell if one is within that margin. Signs are counted likewise. A percentage is null where the mean size is within the margin. Agreement between methods doesn't show that they're right.", "quantities": [{"quantity": "Hf 4f7/2 binding energy from the clean face's vacuum level, in eV", "methods_and_checks": ["Plane-wave PAW DFT in VASP 6.6.1, as the difference of total energies with and without a core hole, corrected on a surface for the hole's periodic images. Each functional takes the same structure, which r²SCAN+rVV10 in our DFT code relaxed, mostly from a learned potential's proposal. Each element's binding energies are tied to one measured line, so the functionals' agreement on their size shows little, and it's their changes between members that test them. The runs have a frozen core, and on our test molecules r²SCAN's 2p shifts of Al, Si, P and S were on average 6 to 7% larger than all-electron PySCF's, by up to 0.6 eV, and some metals' were off by as large a share or more. A small shift whose initial- and final-state parts nearly cancel can be off by a larger one. A member with unlike atoms of an element gives the sort that its note names. Unless the quantity names an element, that atom can be of another element from one member to the next, as the one that binds comes first. Outside metals each face has its own zero, its vacuum level, so a change of binding energy between faces includes that of their potentials, and spectra wouldn't show it as it stands. Members can differ in their site and coverage, and their own records have the known errors."], "members": [{"member": "Si(100)-(2×1), with one H on each dimer atom", "note": "4f7/2 of Hf in HfI3, bonded to 3 I, and to Si of the surface; its own record has a doubt; its sort is unchecked against measurements. Its energy was slow to settle, probably as electrons drifted into a level that the hole pulls down, so every functional's value may include some or all of that transfer.", "r²SCAN": 21.36, "HSE06": 21.42, "PBEsol": 21.05}, {"member": "hydroxylated monoclinic HfO₂(-111), with 2.3 terminal OH and 2.3 bridging OH per nm²", "note": "4f7/2 of Hf in HfI3, bonded to 3 I, and to 3 O of the surface; its own record has a doubt; its sort is unchecked against measurements", "r²SCAN": 21.66, "HSE06": 21.69, "PBEsol": 21.28}, {"member": "hydroxylated α-Al₂O₃(0001), with 15.3 bridging OH per nm²", "note": "4f7/2 of Hf in HfI3, bonded to 3 I, and to 3 O of the surface; its sort is unchecked against measurements", "r²SCAN": 20.91, "HSE06": 20.94, "PBEsol": 20.53}, {"member": "α-cristobalite SiO₂(101) with 4.9 single silanols per nm²", "note": "4f7/2 of Hf in HfI3, bonded to 3 I, and to 2 O of the surface; its sort is unchecked against measurements", "r²SCAN": 22.85, "HSE06": 22.9, "PBEsol": 22.47}, {"member": "β-Si₃N₄(0001) with 6.0 NH₂ and 6.0 NH per nm²", "note": "4f7/2 of Hf in HfI3, bonded to 3 I, and to 4 N of the surface; its sort is unchecked against measurements", "r²SCAN": 20.18, "HSE06": 20.19, "PBEsol": 19.81}], "agreement": {"margin": 0.1, "all methods": {"on_each_member's_sign": {"agree": 5, "disagree": 0}, "on_each_pair's_order": {"agree": 10, "disagree": 0}}, "HSE06 against r²SCAN": {"on_each_member's_sign": {"agree": 5, "disagree": 0}, "on_each_pair's_order": {"agree": 10, "disagree": 0}, "mean_difference": 0.036, "mean_absolute_difference_as_percent_of_the_mean_size": 0.2, "mean_absolute_difference_in_changes_between_members_as_percent_of_their_mean_size": 2.0}, "PBEsol against r²SCAN": {"on_each_member's_sign": {"agree": 5, "disagree": 0}, "on_each_pair's_order": {"agree": 10, "disagree": 0}, "mean_difference": -0.364, "mean_absolute_difference_as_percent_of_the_mean_size": 1.7, "mean_absolute_difference_in_changes_between_members_as_percent_of_their_mean_size": 2.5}}}, {"quantity": "I 3d5/2 binding energy from the clean face's vacuum level, in eV", "methods_and_checks": ["Plane-wave PAW DFT in VASP 6.6.1, as the difference of total energies with and without a core hole, corrected on a surface for the hole's periodic images. Each functional takes the same structure, which r²SCAN+rVV10 in our DFT code relaxed, mostly from a learned potential's proposal. Each element's binding energies are tied to one measured line, so the functionals' agreement on their size shows little, and it's their changes between members that test them. The runs have a frozen core, and on our test molecules r²SCAN's 2p shifts of Al, Si, P and S were on average 6 to 7% larger than all-electron PySCF's, by up to 0.6 eV, and some metals' were off by as large a share or more. A small shift whose initial- and final-state parts nearly cancel can be off by a larger one. A member with unlike atoms of an element gives the sort that its note names. Unless the quantity names an element, that atom can be of another element from one member to the next, as the one that binds comes first. Outside metals each face has its own zero, its vacuum level, so a change of binding energy between faces includes that of their potentials, and spectra wouldn't show it as it stands. Members can differ in their site and coverage, and their own records have the known errors."], "members": [{"member": "Si(100)-(2×1), with one H on each dimer atom", "note": "3d5/2 of I in HfI3, bonded to Hf; its sort is unchecked against measurements", "r²SCAN": 624.99, "HSE06": 625.04, "PBEsol": 624.99}, {"member": "hydroxylated monoclinic HfO₂(-111), with 2.3 terminal OH and 2.3 bridging OH per nm²", "note": "3d5/2 of I in HfI3, bonded to Hf, and to Hf of the surface; its own record has a doubt; its sort is unchecked against measurements", "r²SCAN": 624.06, "HSE06": 624.11, "PBEsol": 624.14}, {"member": "hydroxylated α-Al₂O₃(0001), with 15.3 bridging OH per nm²", "note": "3d5/2 of I in HfI3, bonded to Hf; its sort is unchecked against measurements", "r²SCAN": 623.35, "HSE06": 623.37, "PBEsol": 623.42}, {"member": "α-cristobalite SiO₂(101) with 4.9 single silanols per nm²", "note": "3d5/2 of I in HfI3, bonded to Hf; its sort is unchecked against measurements", "r²SCAN": 625.3, "HSE06": 625.35, "PBEsol": 625.33}, {"member": "β-Si₃N₄(0001) with 6.0 NH₂ and 6.0 NH per nm²", "note": "3d5/2 of I in HfI3, bonded to Hf; its sort is unchecked against measurements", "r²SCAN": 622.4, "HSE06": 622.42, "PBEsol": 622.5}], "agreement": {"margin": 0.1, "all methods": {"on_each_member's_sign": {"agree": 5, "disagree": 0}, "on_each_pair's_order": {"agree": 10, "disagree": 0}}, "HSE06 against r²SCAN": {"on_each_member's_sign": {"agree": 5, "disagree": 0}, "on_each_pair's_order": {"agree": 10, "disagree": 0}, "mean_difference": 0.038, "mean_absolute_difference_as_percent_of_the_mean_size": 0.0, "mean_absolute_difference_in_changes_between_members_as_percent_of_their_mean_size": 1.2}, "PBEsol against r²SCAN": {"on_each_member's_sign": {"agree": 5, "disagree": 0}, "on_each_pair's_order": {"agree": 10, "disagree": 0}, "mean_difference": 0.056, "mean_absolute_difference_as_percent_of_the_mean_size": 0.0, "mean_absolute_difference_in_changes_between_members_as_percent_of_their_mean_size": 3.4}}}, {"quantity": "shift from the substrate's own line, of a surface atom that the species has changed, in eV", "methods_and_checks": ["Plane-wave PAW DFT in VASP 6.6.1, as the difference of total energies with and without a core hole, corrected on a surface for the hole's periodic images. Each functional takes the same structure, which r²SCAN+rVV10 in our DFT code relaxed, mostly from a learned potential's proposal. Each element's binding energies are tied to one measured line, so the functionals' agreement on their size shows little, and it's their changes between members that test them. The runs have a frozen core, and on our test molecules r²SCAN's 2p shifts of Al, Si, P and S were on average 6 to 7% larger than all-electron PySCF's, by up to 0.6 eV, and some metals' were off by as large a share or more. A small shift whose initial- and final-state parts nearly cancel can be off by a larger one. A member with unlike atoms of an element gives the sort that its note names. Unless the quantity names an element, that atom can be of another element from one member to the next, as the one that binds comes first. Outside metals each face has its own zero, its vacuum level, so a change of binding energy between faces includes that of their potentials, and spectra wouldn't show it as it stands. Members can differ in their site and coverage, and their own records have the known errors."], "members": [{"member": "Si(100)-(2×1), with one H on each dimer atom", "note": "2p3/2 of surface Si bonded to 3 Si, and to Hf of the species; its sort is unchecked against measurements", "r²SCAN": -0.24, "HSE06": -0.2, "PBEsol": -0.21}, {"member": "hydroxylated monoclinic HfO₂(-111), with 2.3 terminal OH and 2.3 bridging OH per nm²", "note": "1s of surface O bonded to 2 Hf, and to Hf of the species; its own record has a doubt; its sort is unchecked against measurements", "r²SCAN": 0.18, "HSE06": 0.18, "PBEsol": 0.16}, {"member": "hydroxylated α-Al₂O₃(0001), with 15.3 bridging OH per nm²", "note": "1s of surface O bonded to 2 Al, and to Hf of the species; its sort is unchecked against measurements", "r²SCAN": -0.08, "HSE06": -0.05, "PBEsol": -0.07}, {"member": "α-cristobalite SiO₂(101) with 4.9 single silanols per nm²", "note": "1s of surface O bonded to Si, and to Hf of the species; its sort is unchecked against measurements", "r²SCAN": -0.85, "HSE06": -0.84, "PBEsol": -0.8}, {"member": "β-Si₃N₄(0001) with 6.0 NH₂ and 6.0 NH per nm²", "note": "1s of surface N bonded to 2 Si, and to Hf of the species; its sort is unchecked against measurements", "r²SCAN": -0.51, "HSE06": -0.49, "PBEsol": -0.45}], "agreement": {"margin": 0.1, "all methods": {"on_each_member's_sign": {"agree": 4, "disagree": 0, "too_close_to_tell": 1}, "on_each_pair's_order": {"agree": 10, "disagree": 0}}, "HSE06 against r²SCAN": {"on_each_member's_sign": {"agree": 4, "disagree": 0, "too_close_to_tell": 1}, "on_each_pair's_order": {"agree": 10, "disagree": 0}, "mean_difference": 0.02, "mean_absolute_difference_as_percent_of_the_mean_size": 5.4, "mean_absolute_difference_in_changes_between_members_as_percent_of_their_mean_size": 4.0}, "PBEsol against r²SCAN": {"on_each_member's_sign": {"agree": 4, "disagree": 0, "too_close_to_tell": 1}, "on_each_pair's_order": {"agree": 10, "disagree": 0}, "mean_difference": 0.026, "mean_absolute_difference_as_percent_of_the_mean_size": 9.1, "mean_absolute_difference_in_changes_between_members_as_percent_of_their_mean_size": 8.0}}}]}